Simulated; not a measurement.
{"formula": "ZrMn2", "space_group": "P6_3/mmc", "property": "plasma frequency and Fermi velocity", "method": {"name": "r²SCAN", "program": "The DFT code and BoltzTraP2 26.3.1", "known_error": "In our tests on 28 metals, its plasma frequencies missed the measured ones by 13% in the median and were mostly too high, most of all in the magnets Fe and FeSn, at 1.7 and 2.6 times the measured."}, "notes": ["BoltzTraP2 interpolated the bands from 630 irreducible k-points. The sums over the Fermi surface are at 300 K, without spin–orbit coupling, averaged over magnetic domains. The plasma frequency is Drude's, unscreened. All electrons are taken to have one mean free path λ, which isn't calculated. Correlations that make electrons heavier are left out.", "These are the figures of the magnetic order that is given, and can change much with that order.", "The remaining notes are on the crystal's structure and ground state.", "A non-collinear magnetic order, of which none was calculated, may be lower.", "r²SCAN can give a metal moments that are too large, or that the real one lacks, and can choose the wrong order.", "r²SCAN's large moments on Mn made several metals' volumes over 5% too large in our tests."], "caution": "The crystal's structure or ground state is in some doubt; see the notes after the results.", "values": {"plasma_frequency_eV": 1.78, "rms_fermi_velocity_1e5_m_per_s": 2.11, "resistivity_times_mean_free_path_1e-16_ohm_m2": 35.1, "lowest_plasma_frequency_eV": 1.66, "highest_plasma_frequency_eV": 1.99, "resistivity_times_mean_free_path_along_best_axis_1e-16_ohm_m2": 29.0, "resistivity_times_mean_free_path_along_worst_axis_1e-16_ohm_m2": 39.3}, "structure": {"cell": {"a": 5.241, "c": 8.384}, "sites": [["Zr", "4f", "1/3", "2/3", 0.069], ["Mn", "2a", 0, 0, 0], ["Mn", "6h", 0.8294, 0.6588, 0.25]], "relaxed_in": "r²SCAN", "starting_structure": "a calculated one from the Materials Project"}, "ground_state": {"method": "r²SCAN", "program": "dft", "energy_above_hull_meV_per_atom": 0, "magnetic_order": "antiferromagnetic"}, "notes_on_the_results": {"notes": ["The plasma frequency is 1.66 eV in the ab plane and 1.99 along c, with a root mean square of 1.78.", "The resistivity times λ is 39.3 × 10⁻¹⁶ Ω m² in the ab plane and 29.0 along c, with a harmonic mean of 35.1.", "The remaining notes are on the crystal's structure and ground state.", "In its magnetic order, a distortion strains the crystal by up to 1.3% and shifts atoms by up to 0.08 Å, which is averaged out in the structure that is given."]}, "run_times": {"this_property": ["r²SCAN single point with band energies, 12 runs (24 atoms, 224 k-points, spin-polarised): from 45 s (bands at 48 k-points) to 1.8 min (bands at 160 k-points) on 16 vCPUs (AMD EPYC), summing to 17 min.", "BoltzTraP2, band interpolation and Boltzmann transport, 4 runs (24 atoms, 28 bands): from 5 s (48 irreducible k-points) to 7 s (630 irreducible k-points) on 4 vCPUs (AMD EPYC), summing to 25 s.", "Together these used 4.7 vCPU-hours."]}}